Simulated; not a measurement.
{"formula": "HfTe3O8", "space_group": "Ia-3", "property": "core-level binding energy in X-ray photoemission", "of": {"line": "O 1s"}, "method": {"name": "HSE06 without the valence electrons' spin–orbit coupling, with a core electron taken out of one atom in a supercell of 48 atoms, and the valence electrons relaxed (ΔSCF)", "program": "dft", "known_error": "In our tests without moments, this calculation in HSE06 missed 25 measured lines of B to Ti by 0.45 eV on average, mostly on the low side."}, "notes": ["The hole leaves the supercell charged. The DFT code adds 0.54 eV for its periodic images, with the electrons' permittivity of 4.3 that it gives in r²SCAN.", "Counted from the valence band's top, an energy tells as much of that top as of the atom's charge, and a spectrum that is counted from the Fermi level would lie higher.", "The sites of O are numbered as the structure lists them, and a value without a site is the mean over its atoms.", "The energies are the calculation's own, with no measured line to set their scale. In the supercell, the DFT code's search for a lower state of the electrons was off. Satellites, vibrations and surfaces are left out.", "The remaining notes are on the crystal's structure and ground state.", "The gap in r²SCAN is typically 20 to 30% too narrow, by our tests.", "With spin–orbit coupling a gap in r²SCAN is usually too narrow, so it needn't be nearer the real one than the gap without."], "caution": "The crystal's structure or ground state is in some doubt; see the notes after the results.", "values": {"binding_energy_from_the_valence_band_top_eV": 527.08, "binding_energy_from_the_valence_band_top_by_site_eV": {"O1": 526.97, "O2": 527.12}, "counted_from": "the valence band's top"}, "structure": {"cell": {"a": 11.356}, "sites": [["Hf", "8a", 0, 0, 0], ["Te", "24d", 0.203, 0, 0.25], ["O", "16c", 0.1671, 0.1671, 0.1671], ["O", "48e", 0.0635, 0.139, 0.5989]], "relaxed_in": "r²SCAN", "starting_structure": "a measured one from the Crystallography Open Database"}, "ground_state": {"method": "r²SCAN", "program": "dft", "energy_above_hull_meV_per_atom": 0, "magnetic_order": "none"}, "notes_on_the_results": {"notes": ["The same calculation in plain r²SCAN gives a mean of 528.29 eV. Part of that difference is the core's own, and alike in all of the element's crystals.", "The remaining notes are on the crystal's structure and ground state.", "The ground state's band edges weren't searched for again with spin–orbit coupling, so its gap with that may be too wide."]}, "run_times": {"this_property": ["HSE06 single point (48 atoms, 2×2×2 k-mesh): 32 s on 16 vCPUs (AMD EPYC).", "r²SCAN DFPT permittivity and Born charges with their ground state (48 atoms, 3×3×3 k-mesh, further k-points of its own for the field's response): 27 s on 16 vCPUs (AMD EPYC).", "pydefect, image-charge correction: 2 s on 4 vCPUs (AMD EPYC).", "HSE06 ΔSCF core-level binding energy from a ground state and a spin-polarised core-hole run (48 atoms, 2×2×2 k-mesh): 12 min on 16 vCPUs (AMD EPYC).", "HSE06 ΔSCF core-level binding energy from a ground state and a spin-polarised core-hole run (48 atoms, 2×2×2 k-mesh): 17 min on 32 vCPUs (AMD EPYC).", "r²SCAN single point (48 atoms, 2×2×2 k-mesh): 14 s on 4 vCPUs (AMD EPYC).", "r²SCAN ΔSCF core-level binding energy from a ground state and a spin-polarised core-hole run, 2 runs (48 atoms, 2×2×2 k-mesh): 28 to 68 s each on 16 vCPUs (AMD EPYC).", "Together these used 13 vCPU-hours."]}}